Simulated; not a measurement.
{"formula": "HgAsP", "space_group": "R3m", "property": "dielectric response", "method": {"name": "r²SCAN perturbation theory for the field, and r²SCAN+rVV10 finite displacements for the vibrations, at 0 K", "program": "dft", "known_error": "In our tests against measurements, in r²SCAN, electronic permittivities of main-group and closed-shell compounds were typically 4% too high (65 crystals), and static ones under 20 were 4% off (85, mostly measured at room temperature)."}, "notes": ["In our tests on crystals that have gaps under 1.5 eV and no Pb or Bi, the electronic permittivity was up to 40% off.", "The indices and the reflectance, at normal incidence, hold well below the gap and above the vibrations, and the polarisability is by Clausius and Mossotti's relation. A single permittivity is a mean over directions, and the single index and the reflectance follow from the mean electronic permittivity. The principal indices are listed lowest first, and the birefringence is their spread.", "Tensors have x along a and y in the plane of a and b, and a Born tensor is that of the atom at its site's listed position, with a row for each direction of the field.", "The listed frequencies are harmonic, at Γ and transverse, with each degenerate set given once. Stability away from Γ wasn't calculated.", "The static permittivity is for a cell that keeps its shape, so it leaves out any part from a piezoelectric strain.", "The values leave out spin–orbit coupling.", "The remaining notes are on the crystal's structure and ground state.", "Without spin–orbit coupling, a narrow gap in r²SCAN+rVV10 of a compound of Sb, Te, Hg or Tl can be too wide as well as too narrow."], "caution": "Some of these results are doubtful; see the notes after them.", "structure": {"cell": {"a": 3.413, "c": 22.104}, "sites": [["Hg", "3a", 0, 0, 0], ["As", "3a", 0, 0, 0.1948], ["P", "3a", 0, 0, 0.4689]], "relaxed_in": "r²SCAN+rVV10", "starting_structure": "a calculated one from the Alexandria database"}, "values": {"static_permittivity": 13.5, "electronic_permittivity": 13.0, "ionic_permittivity": 0.48, "refractive_index": 3.61, "principal_refractive_indices": [3.226, 3.79, 3.79], "birefringence": 0.563, "reflectance_below_the_gap": 0.321, "electronic_polarisability_Å3_per_formula_unit": 14.2, "static_permittivity_tensor": [[15.1, 0, 0], [0, 15.1, 0], [0, 0, 10.4]], "electronic_permittivity_tensor": [[14.4, 0, 0], [0, 14.4, 0], [0, 0, 10.4]], "born_charges_e": [{"site": "Hg", "mean": 0.11, "tensor": [[0.18, 0, 0], [0, 0.18, 0], [0, 0, -0.04]]}, {"site": "As", "mean": 0.29, "tensor": [[0.4, 0, 0], [0, 0.4, 0], [0, 0, 0.07]]}, {"site": "P", "mean": -0.4, "tensor": [[-0.58, 0, 0], [0, -0.58, 0], [0, 0, -0.03]]}], "infrared_active_frequencies_cm-1": [22, 55, 339, 427], "permittivity_that_each_adds": [0.43, 0.0, 0.05, 0.0], "other_optical_frequencies_cm-1": [], "highest_polar_longitudinal_frequency_cm-1": 427}, "ground_state": {"method": "r²SCAN+rVV10", "program": "dft", "energy_above_hull_meV_per_atom": 63, "magnetic_order": "none"}, "notes_on_the_results": {"notes": ["The least direct gap is only 1.44 eV in r²SCAN+rVV10, whose gaps are usually too narrow, so the electronic permittivity and the figures that grow with it may be too large. In our tests r²SCAN's ε∞ was 7% above measurement in GaAs, but 29% in Cu₂O, whose band edge has d states.", "Of the 0.48 that the ions add to the mean permittivity, 0.43 comes from the vibration at 22 cm⁻¹ (kinetic energy 47% As, 35% Hg and 19% P) and 0.05 from that at 339 cm⁻¹ (71% P and 29% As). The polar vibrations' mean frequency, weighted by what each adds and taken over inverse squares, is 23 cm⁻¹.", "The lowest optical vibration's kinetic energy is 47% As, 35% Hg and 19% P, and the highest one's 71% P and 29% As.", "The remaining notes are on the crystal's structure and ground state.", "The crystal's relaxation began in space group Cm with 3 atoms in the primitive cell, and ended within 0.03 Å of the higher symmetry of space group R3m."]}, "run_times": {"this_property": ["r²SCAN+rVV10 finite-difference Γ-point phonons with their ground state (3 atoms, 288 k-points): 73 s on 4 vCPUs (Intel Xeon 6975P-C).", "r²SCAN DFPT permittivity and Born charges with their ground state (3 atoms, 288 k-points, 15×15×15 k-mesh for the density and further k-points of its own for the field's response): 9.5 min on 4 vCPUs (AMD EPYC 7R43).", "Together these used 43 vCPU-minutes."]}}